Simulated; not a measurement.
{"material": "amorphous SiO₂/largely crystalline HfO₂ with an oxide layer of 50% Sn and 50% Ti, at 10.9×10¹⁴ cations/cm²", "family": "thinner and thicker dipole layers between amorphous silica and largely crystalline hafnia", "design": {"dopant": "Ti", "codopant": "Sn", "share": 50, "cations": 12}, "added_cations_1e14_per_cm2": {"Sn": 5.44, "Ti": 5.44}, "method": "Learned potentials made this structure. NEP89 quenched the two films, and PET-MAD relaxed them, and then, with every mass set to 25 u, melted the middle of the stack at 5000 K, held it at 3200 K for 4.5 ps, cooled it to 1400 K in 9 ps and then to 100 K, and relaxed it. r²SCAN at 500 eV (PAW, Γ point, dipole correction) then relaxed it for up to 12 steps, towards 0.12 eV/Å. Atoms tagged 0 stayed where the potentials put them, and those tagged 2 moved as one body. The undoped stacks' and crystalline oxides' values were calculated beforehand in the DFT code, with the same PAW files. A threshold shift is the vacuum step of a blank, which is the same stack with a layer of HfO₂, less this stack's. The blank's layer has as many cations as this one. What HSE06 adds to the blank is taken from a blank with eight. No cell was tested for whether bonds still join the silica to the hafnia.", "check_against_measurements": "At this dose the method failed its check. With La, Al and Y, mean shifts from the blank were 0.37 V off, where predicting no shift gives 0.29, though the three came out in the measured order. From the stack with no layer, which wasn't the check's zero, they were 0.20 V off. The measured values were interpolated or scaled from other doses, and the other elements and quantities are unchecked at this one. No measured shift was compared for Sn. Measured with Ti alone, in other stacks: about +0.25 V for 1 nm of its oxide (Maeng et al., Applied Physics Letters 96, 082905, 2010).", "limits": "There is no silicon channel, gate metal or fixed charge, and the layer was put at the interface by hand. The potentials have no explicit long-range electrostatics. PET-MAD's energies favour large dipoles more than r²SCAN's do, so it probably exaggerates differences between layers. The slab's free faces can set its gap. The melt's height is fixed by an assumed volume for each oxide, which the added thickness mostly repeats.", "note": "This is one small glass. Its step scatters from glass to glass by 0.6 to 1.2 V, depending on the layer, so only the mean of many is a prediction. A state's shares are as the DFT code divides it among the atoms, and another division would give other shares.", "zero_of_the_shifts": "The blank only adds HfO₂ to HfO₂, which should shift nothing, yet its vacuum step lies 0.41 ± 0.05 V from that of the stack with no layer, for an unknown cause. So the zero of these shifts is unsure by about that much, and those from the blank were mostly more negative than the measured ones. This layer's mean shift is negative from the blank and positive from the stack with no layer, so the calculation doesn't show which way it moves a threshold.", "threshold_shift_of_all_cells_V": {"mean": -0.137, "standard_error": 0.065, "cells": 120, "mean_from_the_stack_with_no_layer": 0.294}, "r2SCAN": {"vacuum_step_hafnia_less_silica_eV": -1.231, "slab_gap_eV": 2.918, "highest_filled_state_shares": {"Si": 0.0, "O": 0.95, "Hf": 0.05, "Sn": 0.0, "Ti": 0.0}, "lowest_empty_state_shares": {"Si": 0.0, "O": 0.21, "Hf": 0.01, "Sn": 0.07, "Ti": 0.71}, "threshold_shift_V": -0.456, "largest_force_left_eV_per_angstrom": 0.113, "dopants": {"Sn": {"effective_coordination_number": 4.57, "oxygen_bond_angstrom": 1.992, "share_of_its_oxygens_on_Si": 0.21, "share_of_its_oxygens_on_Hf": 0.58}, "Ti": {"effective_coordination_number": 4.51, "oxygen_bond_angstrom": 1.885, "share_of_its_oxygens_on_Si": 0.22, "share_of_its_oxygens_on_Hf": 0.48}}, "Si_O_Si_bridges": 43, "oxygens_on_one_Si": 10, "O_O_bonds": 0}, "structure_from_the_learned_potentials": {"cell_angstrom": [10.5, 10.5, 30.0], "elements": "Si O Si O O O O O O Si O O O O Si Si O Si O Si O O O O Si O Si Si O O Si O O Si Si Si O O O Si O Si O O O Si Si Si Si O O O O O O O O O O O Si Si O O Si O O Si O O O O Hf O O O O O O O O O O O Hf Hf Hf O Hf O O O O O Hf Hf O O Hf O Hf O O O Hf O O O O Hf Hf O O Hf O O O O Hf Hf O O Hf Hf O O Hf O O Hf O O O Hf Hf O O O Hf O Hf O Hf O Sn O O O O O O Ti O O O O O O O Ti O Sn O O O O O O Ti O Sn Ti O Ti Sn Sn O Ti O Sn", "tags": "111010101100101011100001100001100000100110101101111001101110001000011100111121222112111212221112212122221211222122212111211211122111122112212222111111111111111111111111111111111111", "positions_angstrom": [[5.565, 9.457, 11.344], [10.156, 0.926, 9.894], [4.387, 8.952, 14.085], [9.895, 1.526, 6.0], [5.996, 2.66, 12.069], [2.95, 8.216, 5.277], [4.447, 9.159, 12.471], [3.954, 6.67, 8.702], [8.39, 1.634, 11.74], [8.997, 0.423, 10.862], [7.539, 0.433, 5.231], [5.524, 9.154, 5.202], [1.683, 10.349, 11.228], [8.316, 4.594, 7.643], [8.265, 9.296, 13.101], [4.426, 3.384, 8.525], [5.34, 0.482, 10.837], [7.234, 4.403, 8.854], [1.684, 2.299, 10.426], [0.412, 2.685, 6.542], [1.203, 8.597, 7.189], [1.874, 0.763, 8.167], [1.94, 2.366, 6.126], [7.286, 5.617, 9.948], [7.878, 5.727, 11.487], [10.326, 4.081, 5.977], [7.068, 9.426, 5.672], [8.041, 10.284, 8.272], [0.317, 2.795, 8.171], [5.393, 8.524, 10.013], [1.906, 1.367, 11.762], [9.375, 7.399, 7.223], [2.1, 6.208, 6.772], [9.219, 7.242, 5.605], [4.06, 9.236, 5.932], [2.875, 1.327, 6.977], [0.811, 1.572, 12.926], [3.12, 4.274, 8.197], [8.546, 5.795, 5.28], [7.456, 2.907, 11.414], [6.975, 9.205, 12.143], [1.636, 7.568, 5.999], [8.881, 8.094, 13.95], [5.764, 4.244, 8.172], [6.809, 6.426, 12.495], [4.761, 1.927, 11.308], [8.265, 1.59, 6.108], [4.178, 8.252, 8.952], [1.565, 8.908, 10.53], [4.452, 2.889, 10.053], [7.88, 10.234, 9.874], [0.289, 7.352, 5.072], [3.415, 0.221, 5.933], [9.32, 6.438, 11.375], [2.854, 8.866, 9.589], [9.588, 9.929, 7.936], [7.593, 5.891, 21.296], [7.467, 3.078, 9.793], [9.442, 9.931, 12.097], [7.849, 1.303, 7.687], [10.303, 8.498, 7.986], [2.657, 5.803, 8.246], [1.388, 5.921, 9.252], [7.112, 9.356, 7.304], [8.732, 4.411, 6.099], [4.313, 8.902, 7.483], [8.168, 8.371, 5.071], [0.902, 1.669, 9.161], [4.118, 7.341, 14.305], [0.242, 8.462, 9.589], [4.19, 2.051, 7.623], [7.878, 3.098, 5.606], [4.158, 9.933, 19.65], [7.681, 3.264, 21.252], [0.754, 5.858, 21.291], [0.37, 9.892, 14.873], [0.732, 4.207, 24.928], [2.429, 3.929, 19.538], [4.234, 4.207, 24.928], [0.733, 9.456, 24.929], [9.485, 1.798, 22.919], [4.259, 3.166, 20.988], [8.177, 0.04, 14.236], [7.733, 9.455, 24.928], [7.858, 9.91, 19.221], [2.425, 5.403, 14.038], [6.029, 7.402, 20.672], [4.235, 9.456, 24.928], [2.473, 7.202, 20.734], [5.984, 9.773, 23.109], [5.982, 1.8, 22.919], [9.485, 9.772, 23.108], [7.794, 8.418, 20.915], [1.725, 3.747, 14.725], [0.454, 4.611, 19.511], [2.483, 8.305, 24.499], [4.23, 7.015, 24.866], [4.065, 6.555, 18.779], [9.484, 3.056, 24.501], [6.877, 6.344, 18.856], [4.234, 5.64, 23.398], [7.736, 4.206, 24.929], [7.736, 7.014, 24.869], [4.235, 1.766, 24.875], [9.563, 7.392, 20.79], [2.483, 4.525, 23.11], [5.984, 9.058, 19.391], [9.887, 1.941, 15.418], [9.484, 4.52, 23.106], [5.984, 3.055, 24.502], [9.484, 8.305, 24.5], [7.647, 0.676, 20.927], [0.734, 7.014, 24.872], [4.235, 0.394, 23.403], [2.478, 7.051, 22.915], [2.62, 5.566, 16.322], [0.734, 1.765, 24.874], [2.777, 1.596, 16.269], [4.313, 4.619, 19.442], [0.815, 10.006, 19.606], [2.486, 1.803, 22.92], [4.362, 0.636, 21.301], [9.344, 2.126, 20.877], [2.484, 3.057, 24.503], [0.703, 0.667, 21.302], [0.818, 8.445, 21.034], [2.421, 2.243, 20.877], [5.985, 4.523, 23.11], [5.985, 7.049, 22.917], [5.976, 2.133, 20.794], [9.342, 5.919, 19.428], [9.327, 7.102, 16.522], [9.119, 3.492, 19.26], [7.735, 0.39, 23.401], [0.733, 5.642, 23.399], [9.678, 0.912, 19.296], [1.558, 7.802, 11.687], [7.734, 1.764, 24.871], [0.735, 0.393, 23.402], [2.517, 0.852, 19.476], [7.736, 5.64, 23.399], [9.487, 7.048, 22.917], [5.984, 8.306, 24.498], [2.485, 9.777, 23.111], [5.705, 6.089, 14.099], [3.814, 10.067, 17.429], [1.723, 4.968, 12.247], [4.19, 8.388, 21.022], [1.618, 8.351, 16.441], [8.185, 0.526, 17.33], [3.211, 9.842, 14.711], [7.77, 4.742, 19.845], [4.356, 4.742, 13.885], [0.613, 3.294, 17.698], [5.977, 1.185, 15.953], [1.429, 6.361, 18.997], [9.572, 8.849, 19.216], [6.169, 3.802, 19.37], [5.496, 1.111, 19.008], [7.034, 10.276, 15.817], [4.098, 3.472, 17.559], [0.734, 6.128, 11.091], [8.108, 4.216, 12.076], [7.222, 8.803, 17.127], [0.571, 3.191, 20.993], [4.283, 5.84, 21.176], [0.829, 0.142, 17.505], [5.847, 9.241, 14.782], [2.287, 10.16, 16.283], [3.438, 1.689, 12.208], [2.573, 7.095, 17.58], [7.595, 7.031, 17.132], [6.673, 6.246, 15.8], [10.366, 7.91, 15.18], [4.566, 1.521, 17.264], [2.269, 3.547, 16.57], [2.47, 8.714, 19.164], [10.116, 0.798, 14.088], [0.849, 6.747, 14.387], [9.936, 1.597, 17.375]]}, "structure_after_r2SCAN": {"cell_angstrom": [10.5, 10.5, 30.0], "elements": "Si O Si O O O O O O Si O O O O Si Si O Si O Si O O O O Si O Si Si O O Si O O Si Si Si O O O Si O Si O O O Si Si Si Si O O O O O O O O O O O Si Si O O Si O O Si O O O O Hf O O O O O O O O O O O Hf Hf Hf O Hf O O O O O Hf Hf O O Hf O Hf O O O Hf O O O O Hf Hf O O Hf O O O O Hf Hf O O Hf Hf O O Hf O O Hf O O O Hf Hf O O O Hf O Hf O Hf O Sn O O O O O O Ti O O O O O O O Ti O Sn O O O O O O Ti O Sn Ti O Ti Sn Sn O Ti O Sn", "tags": "111010101100101011100001100001100000100110101101111001101110001000011100111121222112111212221112212122221211222122212111211211122111122112212222111111111111111111111111111111111111", "positions_angstrom": [[5.563, 9.4, 11.258], [10.18, 0.92, 9.886], [4.294, 8.729, 13.908], [9.895, 1.526, 6.0], [6.037, 2.618, 12.055], [2.95, 8.216, 5.277], [4.422, 8.974, 12.31], [3.954, 6.67, 8.702], [8.445, 1.638, 11.751], [9.01, 0.432, 10.833], [7.539, 0.433, 5.231], [5.524, 9.154, 5.202], [1.707, 10.332, 11.215], [8.316, 4.594, 7.643], [8.244, 9.166, 12.98], [4.426, 3.384, 8.525], [5.333, 0.448, 10.84], [7.235, 4.382, 8.838], [1.717, 2.286, 10.408], [0.412, 2.685, 6.542], [1.203, 8.597, 7.189], [1.874, 0.763, 8.167], [1.94, 2.366, 6.126], [7.285, 5.607, 9.905], [7.875, 5.723, 11.431], [10.326, 4.081, 5.977], [7.068, 9.426, 5.672], [8.041, 10.284, 8.272], [0.317, 2.795, 8.171], [5.457, 8.518, 9.899], [1.932, 1.351, 11.737], [9.375, 7.399, 7.223], [2.1, 6.208, 6.772], [9.219, 7.242, 5.605], [4.06, 9.236, 5.932], [2.875, 1.327, 6.977], [0.786, 1.526, 12.854], [3.12, 4.274, 8.197], [8.546, 5.795, 5.28], [7.49, 2.9, 11.405], [6.971, 9.117, 12.021], [1.636, 7.568, 5.999], [8.867, 7.932, 13.751], [5.764, 4.244, 8.172], [6.756, 6.401, 12.393], [4.782, 1.906, 11.304], [8.265, 1.59, 6.108], [4.186, 8.242, 8.929], [1.586, 8.895, 10.52], [4.483, 2.872, 10.05], [7.875, 10.266, 9.869], [0.289, 7.352, 5.072], [3.415, 0.221, 5.933], [9.305, 6.452, 11.305], [2.884, 8.862, 9.596], [9.588, 9.929, 7.936], [7.382, 5.621, 20.979], [7.494, 3.066, 9.785], [9.432, 9.896, 12.043], [7.849, 1.303, 7.687], [10.303, 8.498, 7.986], [2.657, 5.803, 8.246], [1.368, 5.953, 9.213], [7.112, 9.356, 7.304], [8.732, 4.411, 6.099], [4.313, 8.902, 7.483], [8.168, 8.371, 5.071], [0.915, 1.673, 9.153], [4.008, 7.116, 14.115], [0.255, 8.47, 9.585], [4.19, 2.051, 7.623], [7.878, 3.098, 5.606], [3.97, 9.687, 19.354], [7.501, 3.019, 20.935], [0.546, 5.609, 20.973], [0.331, 9.767, 14.653], [0.526, 3.935, 24.613], [2.244, 3.671, 19.218], [4.027, 3.936, 24.613], [0.527, 9.184, 24.614], [9.279, 1.526, 22.604], [4.069, 2.918, 20.68], [8.101, -0.141, 14.135], [7.527, 9.183, 24.613], [7.667, 9.632, 18.961], [2.426, 5.244, 13.846], [5.816, 7.144, 20.366], [4.028, 9.184, 24.613], [2.285, 6.95, 20.447], [5.778, 9.501, 22.794], [5.776, 1.528, 22.604], [9.278, 9.501, 22.793], [7.606, 8.149, 20.6], [1.7, 3.564, 14.443], [0.271, 4.362, 19.194], [2.276, 8.034, 24.184], [4.024, 6.744, 24.551], [3.911, 6.327, 18.531], [9.278, 2.784, 24.186], [6.712, 6.116, 18.558], [4.028, 5.369, 23.083], [7.529, 3.934, 24.614], [7.53, 6.742, 24.554], [4.029, 1.494, 24.56], [9.387, 7.129, 20.485], [2.277, 4.253, 22.795], [5.783, 8.801, 19.107], [9.733, 1.804, 15.225], [9.278, 4.248, 22.791], [5.778, 2.784, 24.187], [9.278, 8.033, 24.185], [7.452, 0.423, 20.648], [0.527, 6.742, 24.558], [4.029, 0.122, 23.088], [2.272, 6.78, 22.6], [2.505, 5.352, 16.101], [0.528, 1.493, 24.559], [2.58, 1.371, 15.987], [4.12, 4.359, 19.152], [0.626, 9.756, 19.306], [2.279, 1.531, 22.606], [4.155, 0.394, 20.991], [9.152, 1.875, 20.583], [2.277, 2.786, 24.188], [0.517, 0.417, 20.993], [0.632, 8.198, 20.734], [2.229, 1.988, 20.574], [5.779, 4.251, 22.796], [5.778, 6.777, 22.602], [5.782, 1.885, 20.497], [9.146, 5.66, 19.109], [9.3, 6.89, 16.286], [8.925, 3.207, 18.905], [7.529, 0.119, 23.086], [0.527, 5.371, 23.084], [9.492, 0.64, 19.026], [1.562, 7.782, 11.672], [7.528, 1.492, 24.556], [0.529, 0.121, 23.087], [2.324, 0.617, 19.166], [7.53, 5.368, 23.084], [9.281, 6.776, 22.602], [5.777, 8.034, 24.184], [2.279, 9.505, 22.796], [5.652, 5.917, 13.938], [3.628, 9.843, 17.153], [1.754, 4.883, 12.034], [3.982, 8.142, 20.734], [1.479, 8.147, 16.196], [7.97, 0.355, 17.108], [3.096, 9.618, 14.476], [7.574, 4.48, 19.528], [4.352, 4.535, 13.714], [0.443, 3.096, 17.403], [5.797, 0.959, 15.67], [1.249, 6.117, 18.693], [9.393, 8.582, 18.919], [5.977, 3.55, 19.067], [5.309, 0.866, 18.714], [6.905, 10.072, 15.625], [3.941, 3.212, 17.267], [0.712, 6.136, 11.046], [8.125, 4.226, 12.05], [7.15, 8.573, 16.931], [0.37, 2.944, 20.669], [4.072, 5.578, 20.878], [0.616, -0.059, 17.226], [5.745, 8.966, 14.627], [2.068, 9.976, 15.979], [3.456, 1.671, 12.207], [2.437, 6.892, 17.333], [7.567, 6.81, 16.934], [6.652, 6.027, 15.604], [10.334, 7.704, 14.976], [4.379, 1.267, 16.97], [2.116, 3.328, 16.311], [2.284, 8.466, 18.864], [10.056, 0.68, 13.896], [0.792, 6.54, 14.15], [9.72, 1.42, 17.159]]}, "run_times": ["melt and quench of 2 cells with the learned potential PET-MAD, 64 runs (180 atoms): 2,502 to 6,397 s each on 4 vCPUs (AMD EPYC, Intel Xeon).", "r²SCAN relaxation, 127 runs (180 atoms): 124 to 801 s each on 16 vCPUs (AMD EPYC, Intel Xeon).", "HSE06 single point, 4 runs (180 atoms): 538 to 1,555 s each on 16 vCPUs (AMD EPYC, Intel Xeon)."]}